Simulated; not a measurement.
{"formula": "LiYO2", "space_group": "P2_1/c", "property": "infrared spectrum", "method": {"name": "r²SCAN, from the harmonic vibrations at Γ and the Born charges", "program": "dft", "known_error": "In our tests of r²SCAN on 200 measured infrared and Raman lines of 41 crystals, half of the frequencies were within 1.6% and nine in ten within 7%, soft ones worst, but no intensity was compared with a measurement."}, "notes": ["By symmetry, the optical modes are 12Ag + 12Bg, seen in Raman spectra alone; and 11Au + 10Bu, seen in infrared spectra alone.", "Only a few kinds of bond are examined in naming a mode's motion, so it may also stretch others.", "The lines are at their harmonic, transverse frequencies. Stability away from Γ wasn't calculated. Intensities are areas, averaged over directions and for a mole of the formula as it's written. A relative one has the largest as 100, and is null where symmetry forbids the line. Brackets give the direction of the field that is absorbed. Only the main shares of the kinetic energy are given.", "The remaining notes are on the crystal's structure and ground state.", "A real form can lie above another if it is made at high pressure or temperature. DFT can also misrank two forms, as r²SCAN puts rutile above anatase, and hcp Co above bcc.", "The gap in r²SCAN is typically 20 to 30% too narrow, by our tests."], "caution": "The crystal's structure or ground state is in some doubt; see the notes after the results.", "structure": {"cell": {"a": 6.2, "b": 6.099, "c": 6.31, "beta": 119.65}, "sites": [["Li", "4e", 0.203, 0.1596, 0.4259], ["Y", "4e", 0.2693, 0.6321, 0.5254], ["O", "4e", 0.0487, 0.6063, 0.7371], ["O", "4e", 0.4839, 0.1772, 0.1458]], "relaxed_in": "r²SCAN", "starting_structure": "a calculated one from the Materials Project"}, "values": {"infrared_active_lines": 21, "strongest_line_cm-1": 294, "its_intensity_km_per_mol": 715, "total_intensity_km_per_mol": 2938, "highest_polar_longitudinal_frequency_cm-1": 713, "lines": [{"frequency_cm-1": 120, "symmetry": "Au (∥ b)", "relative_intensity": 0, "raman_active": false, "kinetic_energy": "Y 73%, Li 19%"}, {"frequency_cm-1": 120, "symmetry": "Ag", "relative_intensity": null, "raman_active": true, "kinetic_energy": "Y 73%, O 21%"}, {"frequency_cm-1": 138, "symmetry": "Ag", "relative_intensity": null, "raman_active": true, "kinetic_energy": "Y 71%, Li 17%"}, {"frequency_cm-1": 143, "symmetry": "Bg", "relative_intensity": null, "raman_active": true, "kinetic_energy": "Y 66%, Li 23%"}, {"frequency_cm-1": 146, "symmetry": "Bu (⊥ b)", "relative_intensity": 8, "raman_active": false, "kinetic_energy": "Li 48%, Y 42%"}, {"frequency_cm-1": 177, "symmetry": "Bg", "relative_intensity": null, "raman_active": true, "kinetic_energy": "Y 44%, Li 39%, O 17%"}, {"frequency_cm-1": 190, "symmetry": "Bg", "relative_intensity": null, "raman_active": true, "kinetic_energy": "Y 75%"}, {"frequency_cm-1": 195, "symmetry": "Ag", "relative_intensity": null, "raman_active": true, "kinetic_energy": "Y 63%, O 26%"}, {"frequency_cm-1": 211, "symmetry": "Ag", "relative_intensity": null, "raman_active": true, "kinetic_energy": "Li 72%, Y 24%"}, {"frequency_cm-1": 216, "symmetry": "Au (∥ b)", "relative_intensity": 1, "raman_active": false, "kinetic_energy": "Y 53%, Li 26%, O 21%"}, {"frequency_cm-1": 231, "symmetry": "Au (∥ b)", "relative_intensity": 2, "raman_active": false, "kinetic_energy": "O 47%, Li 39%"}, {"frequency_cm-1": 233, "symmetry": "Bu (⊥ b)", "relative_intensity": 7, "raman_active": false, "kinetic_energy": "Y 47%, Li 46%"}, {"frequency_cm-1": 254, "symmetry": "Bg", "relative_intensity": null, "raman_active": true, "kinetic_energy": "Y 72%, O 17%"}, {"frequency_cm-1": 267, "symmetry": "Au (∥ b)", "relative_intensity": 2, "raman_active": false, "kinetic_energy": "O 55%, Y 41%"}, {"frequency_cm-1": 269, "symmetry": "Ag", "relative_intensity": null, "raman_active": true, "kinetic_energy": "O 83%"}, {"frequency_cm-1": 284, "symmetry": "Ag", "relative_intensity": null, "raman_active": true, "kinetic_energy": "O 72%, Y 25%"}, {"frequency_cm-1": 294, "symmetry": "Bg", "relative_intensity": null, "raman_active": true, "kinetic_energy": "O 68%, Y 25%"}, {"frequency_cm-1": 294, "symmetry": "Bu (⊥ b)", "relative_intensity": 100, "raman_active": false, "kinetic_energy": "O 74%, Y 25%"}, {"frequency_cm-1": 315, "symmetry": "Bu (⊥ b)", "relative_intensity": 49, "raman_active": false, "kinetic_energy": "O 72%, Y 20%"}, {"frequency_cm-1": 315, "symmetry": "Au (∥ b)", "relative_intensity": 49, "raman_active": false, "kinetic_energy": "O 71%, Y 25%"}, {"frequency_cm-1": 334, "symmetry": "Bu (⊥ b)", "relative_intensity": 10, "raman_active": false, "kinetic_energy": "O 82%"}, {"frequency_cm-1": 347, "symmetry": "Ag", "relative_intensity": null, "raman_active": true, "kinetic_energy": "O 74%, Y 17%"}, {"frequency_cm-1": 360, "symmetry": "Au (∥ b)", "relative_intensity": 3, "raman_active": false, "kinetic_energy": "O 64%, Li 25%"}, {"frequency_cm-1": 366, "symmetry": "Bg", "relative_intensity": null, "raman_active": true, "kinetic_energy": "O 93%"}, {"frequency_cm-1": 386, "symmetry": "Ag", "relative_intensity": null, "raman_active": true, "kinetic_energy": "O 95%"}, {"frequency_cm-1": 391, "symmetry": "Bg", "relative_intensity": null, "raman_active": true, "kinetic_energy": "O 56%, Li 36%"}, {"frequency_cm-1": 392, "symmetry": "Au (∥ b)", "relative_intensity": 7, "raman_active": false, "kinetic_energy": "O 83%"}, {"frequency_cm-1": 396, "symmetry": "Bu (⊥ b)", "relative_intensity": 20, "raman_active": false, "kinetic_energy": "O 79%"}, {"frequency_cm-1": 421, "symmetry": "Ag", "relative_intensity": null, "raman_active": true, "kinetic_energy": "O 57%, Li 38%", "motion": "stretches Li–O"}, {"frequency_cm-1": 424, "symmetry": "Bu (⊥ b)", "relative_intensity": 24, "raman_active": false, "kinetic_energy": "Li 52%, O 47%", "motion": "stretches Li–O"}, {"frequency_cm-1": 434, "symmetry": "Au (∥ b)", "relative_intensity": 6, "raman_active": false, "kinetic_energy": "O 64%, Li 35%"}, {"frequency_cm-1": 448, "symmetry": "Bg", "relative_intensity": null, "raman_active": true, "kinetic_energy": "O 77%, Li 19%", "motion": "stretches Li–O"}, {"frequency_cm-1": 449, "symmetry": "Au (∥ b)", "relative_intensity": 24, "raman_active": false, "kinetic_energy": "O 60%, Li 36%"}, {"frequency_cm-1": 461, "symmetry": "Ag", "relative_intensity": null, "raman_active": true, "kinetic_energy": "O 55%, Li 40%"}, {"frequency_cm-1": 461, "symmetry": "Bu (⊥ b)", "relative_intensity": 28, "raman_active": false, "kinetic_energy": "O 74%, Li 22%"}, {"frequency_cm-1": 470, "symmetry": "Bg", "relative_intensity": null, "raman_active": true, "kinetic_energy": "O 82%, Li 17%"}, {"frequency_cm-1": 479, "symmetry": "Bg", "relative_intensity": null, "raman_active": true, "kinetic_energy": "O 59%, Li 39%"}, {"frequency_cm-1": 488, "symmetry": "Au (∥ b)", "relative_intensity": 43, "raman_active": false, "kinetic_energy": "O 87%"}, {"frequency_cm-1": 512, "symmetry": "Ag", "relative_intensity": null, "raman_active": true, "kinetic_energy": "O 90%"}, {"frequency_cm-1": 567, "symmetry": "Bu (⊥ b)", "relative_intensity": 17, "raman_active": false, "kinetic_energy": "Li 85%", "motion": "stretches Li–O"}, {"frequency_cm-1": 567, "symmetry": "Bg", "relative_intensity": null, "raman_active": true, "kinetic_energy": "Li 70%, O 29%", "motion": "stretches Li–O"}, {"frequency_cm-1": 583, "symmetry": "Ag", "relative_intensity": null, "raman_active": true, "kinetic_energy": "Li 86%", "motion": "stretches Li–O"}, {"frequency_cm-1": 586, "symmetry": "Au (∥ b)", "relative_intensity": 6, "raman_active": false, "kinetic_energy": "Li 83%", "motion": "stretches Li–O"}, {"frequency_cm-1": 624, "symmetry": "Bu (⊥ b)", "relative_intensity": 7, "raman_active": false, "kinetic_energy": "O 92%"}, {"frequency_cm-1": 635, "symmetry": "Bg", "relative_intensity": null, "raman_active": true, "kinetic_energy": "O 81%, Li 17%"}]}, "ground_state": {"method": "r²SCAN", "program": "dft", "energy_above_hull_meV_per_atom": 15, "magnetic_order": "none"}, "notes_on_the_results": {"notes": ["The Born charges, as means over directions and each element's atoms, are 1.00 for Li, 3.60 for Y and −2.30 for O. A line's dipole needn't follow from the mean Born charges, since their principal values run from −3.18 to −1.51 for O.", "The remaining notes are on the crystal's structure and ground state.", "The crystal lies 15 meV per atom above another structure of this formula, one built by analogy with a form of LiDyO₂, in space group Pnma."]}, "run_times": {"this_property": ["r²SCAN DFPT Γ-point phonons, permittivity and Born charges with their ground state (16 atoms, 48 k-points, further k-points of its own for the field's response): 25 s on 16 vCPUs (AMD EPYC)."]}}